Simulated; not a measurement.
{"formula": "Cr3Ir", "space_group": "Pm-3n", "property": "the elastic constants, and the bulk, shear and Young's moduli, in HSE06+D3", "method": {"name": "small strains in HSE06, starting from the crystal as relaxed in HSE06+D3", "program": "dft", "run_in": "HSE06+D3", "in_general": "The crystal is relaxed in HSE06, with D3 dispersion if its ground state is in HSE06+D3 or has layers, chains or molecules, and strained slightly along each independent direction, in its magnetic order. Each cell's atoms are relaxed on a coarse k-mesh, and r²SCAN's change of stress on a fine one corrects for that, except in magnetic, correlated or nearly gapless insulators. The moduli are Hill's means at 0 K. The DFT code relaxes the crystal and each strained cell's atoms, and gives the stresses. Our own scripts combine them and fit the constants.", "caveats": ["Those differ slightly, which adds to the error of any difference between the runs, and can by itself fail a check."]}, "caution": "Some of these results are doubtful; see the notes after them.", "values": {"bulk_modulus_in_HSE06+D3_in_GPa": null, "shear_modulus_in_HSE06+D3_in_GPa": null, "Young's_modulus_in_HSE06+D3_in_GPa": null}, "structure": {"cell": {"a": 4.773}, "sites": [["Cr", "6c", 0.25, 0, 0.5], ["Ir", "2a", 0, 0, 0]], "relaxed_in": "HSE06+D3", "starting_structure": "a measured one from the Crystallography Open Database"}, "notes_on_the_results": {"notes": ["There are no reliable elastic constants in HSE06+D3. A strained cell lies 1.4 meV per atom lower than it would if its stress were linear in the strain, so the stresses give no reliable elastic constants. That can happen where a strain lets an open shell's orbitals or spins settle into another state, or where the crystal is near an instability.", "A linear fit to the stresses all the same gives, in GPa, C₁₁ = 264, C₁₂ = 61.6, C₄₄ = 68.0 (atoms relaxed under strains of about 2%, averaged over magnetic domains). Hill's mean of those gives a bulk modulus of 129 GPa and a shear modulus of 79.8 GPa. These numbers may be far off, and don't count as results."]}, "run_times": {"this_calculation": ["r²SCAN+rVV10 relaxation in a fixed cell for the elastic constants, 5 runs (8 atoms, 14×14×14 k-mesh, spin-polarised): from 5.3 min (3 steps) to 19 min (4 steps) on 16 vCPUs, summing to 50 min.", "HSE06+D3 relaxation in a fixed cell for the elastic constants, 5 runs (8 atoms, 108 k-points, spin-polarised): from 78 s (2 steps) to 11 min (6 steps) on 16 vCPUs, summing to 38 min.", "r²SCAN+rVV10 single point for the elastic constants, 9 runs (8 atoms, spin-polarised): from 8 s (108 k-points) to 18 s (175 k-points) on 4 vCPUs, summing to 2.2 min.", "r²SCAN+rVV10 single point for the elastic constants, 5 runs (8 atoms, 14×14×14 k-mesh, spin-polarised): 87 s to 5.1 min each on 16 vCPUs, summing to 15 min.", "HSE06+D3 single point for the elastic constants, 4 runs (8 atoms, 175 k-points, spin-polarised): 4.1 to 7.6 min each on 16 vCPUs, summing to 22 min.", "Together these used 33 vCPU-hours."]}}